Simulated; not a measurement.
{"formula": "Cu2(OH)3Cl", "space_group": "C2/m", "property": "electric field gradients and quadrupole couplings", "method": {"name": "r²SCAN+U (U = 3 eV on Cu)", "program": "dft", "known_error": "In our tests on 74 crystals, none a known magnet or with a U, 83 quadrupole couplings lay typically 10% from the measured ones, but small ones can be far off, and in four salts with nearly degenerate d orbitals Fe's Mössbauer splittings were mostly 1.6 to 3 times too large."}, "notes": ["The gradients are for atoms at rest. Vzz is the tensor's principal value of largest size. A coupling is the size of eQVzz/h, for the isotope's tabulated quadrupole moment Q (Stone, IAEA, INDC(NDS)-0833, 2021). A site's number counts its element's sites in the structure's order.", "The gradients are those of the magnetic state, whose order, uneven filling of the orbitals or slight distortion can give a site a gradient or an asymmetry that the structure's symmetry forbids. Where it makes a site's atoms differ, the largest is given. An NQR line leaves out the hyperfine field of that order, which would split it.", "Our tests had no ²H. Where water or a CH₃, NH₃ or NH₄ group turns, a measured coupling is an average, and can be far smaller.", "The remaining notes are on the crystal's structure and ground state.", "A measured crystal that otherwise matches it is reported with a distortion to a lower symmetry, which the calculated one lacks.", "In our tests on ten oxides and oxychlorides of divalent Cu, the gap in r²SCAN with a U missed measured ones by 0.4 eV on average, and was from 1.0 too narrow to 0.4 too wide.", "r²SCAN+U can choose the wrong magnetic order, or give one to a crystal that really has none."], "caution": "Some of these results are doubtful; see the notes after them.", "structure": {"cell": {"a": 10.039, "b": 6.828, "c": 6.154, "beta": 116.59}, "sites": [["Cu", "2a", 0, 0, 0], ["Cu", "2c", 0, 0, 0.5], ["Cu", "4e", 0.25, 0.25, 0], ["O", "4i", 0.2187, 0, 0.1467], ["O", "8j", 0.0458, 0.1939, 0.7611], ["H", "4i", 0.264, 0, 0.3243], ["H", "8j", 0.0224, 0.3049, 0.2832], ["Cl", "4i", 0.3101, 0, 0.6956]], "relaxed_in": "r²SCAN+U (U = 3 eV on Cu)", "starting_structure": "a calculated one from the Materials Project"}, "values": {"sites": {"Cu1": {"Vzz_1e21_V_per_m2": 24.8, "asymmetry": 0.21, "Vzz_axis": "towards a neighbouring O", "isotope": "63Cu", "quadrupole_coupling_size_MHz": 132, "highest_NQR_line_MHz": 66.5}, "Cu2": {"Vzz_1e21_V_per_m2": -14.7, "asymmetry": 0.04, "Vzz_axis": "at 89° to its shortest bond (to O)", "isotope": "63Cu", "quadrupole_coupling_size_MHz": 78.4, "highest_NQR_line_MHz": 39.2}, "Cu3": {"Vzz_1e21_V_per_m2": -15.7, "asymmetry": 0.21, "Vzz_axis": "at 88° to its shortest bond (to O)", "isotope": "63Cu", "quadrupole_coupling_size_MHz": 83.4, "highest_NQR_line_MHz": 42.0}, "O1": {"Vzz_1e21_V_per_m2": 7.48, "asymmetry": 0.04, "isotope": "17O", "quadrupole_coupling_size_MHz": 4.63, "highest_NQR_line_MHz": 1.39}, "O2": {"Vzz_1e21_V_per_m2": -8.16, "asymmetry": 0.98, "isotope": "17O", "quadrupole_coupling_size_MHz": 5.05, "highest_NQR_line_MHz": 1.34}, "H1": {"Vzz_1e21_V_per_m2": 3.63, "asymmetry": 0.0, "isotope": "2H", "quadrupole_coupling_size_MHz": 0.251, "highest_NQR_line_MHz": 0.189}, "H2": {"Vzz_1e21_V_per_m2": 3.77, "asymmetry": 0.05, "isotope": "2H", "quadrupole_coupling_size_MHz": 0.261, "highest_NQR_line_MHz": 0.199}, "Cl": {"Vzz_1e21_V_per_m2": 2.6, "asymmetry": 0.36, "isotope": "35Cl", "quadrupole_coupling_size_MHz": 5.14, "highest_NQR_line_MHz": 2.63}}}, "ground_state": {"method": "r²SCAN+U", "program": "dft", "energy_above_hull_meV_per_atom": 0, "magnetic_order": "ferrimagnetic"}, "notes_on_the_results": {"notes": ["By Löwdin's projections, Cu1's d orbitals hold 9.24 electrons, and dxy + dx²−y² − (dxz + dyz)/2 − dz² is +0.71, with z along the axis of Vzz; Cu2's d orbitals hold 9.26 electrons, and dxy + dx²−y² − (dxz + dyz)/2 − dz² is −0.67, with z along the axis of Vzz; Cu3's d orbitals hold 9.25 electrons, and dxy + dx²−y² − (dxz + dyz)/2 − dz² is −0.67, with z along the axis of Vzz. These counts move charge from anions to cations, so they compare only between sites with like neighbours, and to about 0.03 electron. A positive imbalance makes Vzz more positive, but uneven p orbitals, which aren't counted, often outweigh it.", "Where the asymmetry is near 1, Vzz's sign and axis say little.", "The remaining notes are on the crystal's structure and ground state.", "Its opposed Cu moments are equal, as in an antiferromagnet, and it counts as ferrimagnetic only because no symmetry relates their sites.", "In rougher runs, whose k-points may differ, another magnetic order lies only 1.8 meV per Cu above the one that is given, and has a gap in r²SCAN+U that is about 0.3 eV wider.", "The electrons with a U may settle in several states, and this is the lowest that a search found in this cell."]}, "run_times": {"this_property": ["r²SCAN+U single point with electric field gradients (18 atoms, 192 k-points, spin-polarised): 26 s on 16 vCPUs (Intel Xeon).", "r²SCAN+U single point (18 atoms, 192 k-points, spin-polarised): 27 s on 16 vCPUs (AMD EPYC).", "Together these used 14 vCPU-minutes."]}}